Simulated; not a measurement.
{"formula": "InAl7N8", "space_group": "Cm", "property": "a dopant's or impurity's charge states, levels and formation energy", "of": {"defect": "interstitial Ar"}, "series": ["Guests between the atoms in InAl7N8 (Cm)", "Ar between the atoms in different crystals"], "results": {"r²SCAN": {"method": {"name": "r²SCAN supercell at one k-point, searched from several starting structures in PBEsol, with more supplied afterwards, corrected for its size, and set against HSE06's band edges, with the energies of the states that are stable or nearly so from a larger supercell of 128 atoms", "program": "VASP 6.6.1 for the supercells and the alignment of the band edges, and our DFT code for the host's permittivities, gap in HSE06 and competing phases, with our own scripts for the search, the relaxations and the size correction", "known_error": "As it's run here, against 10 measured levels of interstitials (all in Si or Ge), this method was 0.08 eV off on average, or 7% of the gap (18% at worst), where guessing mid-gap is 27% off. Any that it didn't find in the gap (2) count as at its edge. That passed our mark. The tests of the method as it's run here weren't blind: the calculation, and our rules for which values count, were refined after results on those cases had been seen, though nothing was fitted to them. Formation energies were checked only for 8 interstitial 3d metals in Si, and were 0.43 eV (16%) from measured ones on average, and mostly too low.", "formation_energies": "They are VASP's, all lowered by 0.04 eV, which is our DFT code's difference from it on single points at a charge of 0, each with its own elements. That is because VASP's PAW files here are lighter."}, "values": {"host_band_gap_in_HSE06_eV": 4.53, "stable_charges": [2, 1, 0], "transition_levels": [{"charges": "+2/+1", "above_valence_band_eV": 1.36, "below_conduction_band_eV": 3.17}, {"charges": "+1/0", "above_valence_band_eV": 2.23, "below_conduction_band_eV": 2.3}], "formation_energy_with_fermi_level_at_valence_band_top_eV": {"+2": 5.94, "+1": 7.3, "0": 9.53, "-1": 14.94}, "formation_energy_with_fermi_level_in_mid_gap_eV": 9.53, "growth_for_these_energies": {"favours_the_defect": "most", "chemical_potentials_from_elements_at_0_K_eV": {"Ar": 0.0}, "in_equilibrium_with": ["elemental Ar"]}, "unpaired_electrons": {"+2": 0, "+1": 1, "0": 0}, "capture_of_a_carrier": {"charge_before": 1, "captures": "electron", "zero_phonon_line_eV": 2.3, "relaxation_energy_eV": 0.91, "mean_phonon_energy_meV": 79, "huang_rhys_factor": null, "classical_barrier_to_nonradiative_capture_eV": 0.53, "emission_peak_if_radiative_eV": 1.39, "emission_width_at_300_K_eV": 0.66}}, "bader_charges": {"method": "Bader's partition of r²SCAN's density in our DFT code, on VASP's structures and spins, in units of e. They are usually much smaller than formal charges.", "by_the_cell's_charge": {"+2": {"guest": -0.15, "nearest_neighbours": [{"element": "In", "count": 1, "mean_charge": 1.59, "in_the_perfect_crystal": 1.54}, {"element": "Al", "count": 4, "mean_charge": 2.49, "in_the_perfect_crystal": 2.5}, {"element": "N", "count": 3, "mean_charge": -2.18, "in_the_perfect_crystal": -2.49}]}, "+1": {"guest": -0.15, "nearest_neighbours": [{"element": "Al", "count": 1, "mean_charge": 2.52, "in_the_perfect_crystal": 2.5}, {"element": "N", "count": 3, "mean_charge": -2.08, "in_the_perfect_crystal": -2.34}]}, "0": {"guest": -0.22, "nearest_neighbours": [{"element": "In", "count": 1, "mean_charge": 1.57, "in_the_perfect_crystal": 1.54}, {"element": "Al", "count": 3, "mean_charge": 2.5, "in_the_perfect_crystal": 2.5}, {"element": "N", "count": 3, "mean_charge": -2.32, "in_the_perfect_crystal": -2.41}]}}}, "second_code": {"method": "Our DFT code repeated the stable states in r²SCAN as single points on VASP's structures and spins, with its own PAW files and its own energies of the elements. It then searched each for a lower electronic state, with the spin free and the atoms held. The structures, the band edges, any change in a larger supercell and any hydrogen-like estimate are taken from the first calculation, so those aren't checked.", "levels_above_valence_band": {"(+2/+1)": {"VASP_eV": 1.36, "dft_eV": 1.39, "difference_as_percent_of_the_gap": 0.7}, "(+1/0)": {"VASP_eV": 2.23, "dft_eV": 2.21, "difference_as_percent_of_the_gap": -0.6}}, "formation_energy_from_the_elements_in_mid_gap": {"VASP_eV": 9.57, "dft_eV": 9.53, "difference_as_percent": -0.5}, "search_by_charge": {"+2": "It found no state more than 0.05 eV lower.", "+1": "It found no state more than 0.05 eV lower.", "0": "It found no state more than 0.05 eV lower."}}, "g0w0": {"method": "Our DFT code ran G₀W₀ from r²SCAN, without spin–orbit coupling, on the host's own cell, with a k-mesh of 3×3×3, and on the defect's closed shells, with the supercell's 64 sites and one k-point. A closed shell's quasiparticle gives the level with the atoms held, and our own code corrects that for the cell's size, taking its charge as a point. VASP's energy of the relaxation that follows is added where an electron leaves, and subtracted where one arrives. A level that takes several electrons at once is the mean of its steps. These levels weren't converged in the cell's size or checked against measurements, and a d or f level can depend strongly on the functional from which G₀W₀ starts.", "host's_gap_eV": 5.17, "levels": {"(+2/+1)": {"r²SCAN's_level_as_percent_of_HSE06's_gap": 30, "G₀W₀'s_level_above_its_valence_band_eV": 1.6, "as_percent_of_its_gap": 31, "steps": [{"from_charge": 2, "to_charge": 1, "G₀W₀'s_level_with_the_atoms_held_eV": 4.62, "r²SCAN's_relaxation_energy_in_the_first_supercell_eV": 3.15, "change_in_a_larger_supercell_eV": 0.13}]}, "(+1/0)": {"r²SCAN's_level_as_percent_of_HSE06's_gap": 49, "G₀W₀'s_level_above_its_valence_band_eV": 2.25, "as_percent_of_its_gap": 44, "steps": [{"from_charge": 0, "to_charge": 1, "G₀W₀'s_level_with_the_atoms_held_eV": 1.24, "r²SCAN's_relaxation_energy_in_the_first_supercell_eV": 0.77, "change_in_a_larger_supercell_eV": 0.24}]}}}}, "HSE06": {"method": {"name": "HSE06 supercell at one k-point, with the atoms relaxed from where r²SCAN left them after a search in PBEsol, and from the structures that were supplied afterwards, and corrected for its size, with r²SCAN's changes of energy in a larger supercell of 128 atoms", "program": "Our DFT code, after the semilocal runs in VASP 6.6.1, with our own scripts for the search, the relaxations and the size correction", "known_error": "As it's run here, against 9 measured levels of interstitials (all in Si or Ge), this method was 0.13 eV off on average, or 12% of the gap (28% at worst), where guessing mid-gap is 26% off. Any that it didn't find in the gap (2) count as at its edge. That missed our pass mark, since it lacked over a fifth of the levels. It gave no value for 1 more. The tests of the method as it's run here weren't blind: the calculation, and our rules for which values count, were refined after results on those cases had been seen, though nothing was fitted to them."}, "values": {"host_band_gap_eV": 4.54, "stable_charges": [2, 1, 0], "transition_levels": [{"charges": "+2/+1", "above_valence_band_eV": 1.58, "below_conduction_band_eV": 2.96}, {"charges": "+1/0", "above_valence_band_eV": 2.03, "below_conduction_band_eV": 2.51}]}}, "DD-RSH-CAM": {"method": {"name": "DD-RSH-CAM supercell at one k-point, with the atoms relaxed from where r²SCAN left them after a search in PBEsol, and from the structures that were supplied afterwards, and corrected for its size, with r²SCAN's changes of energy in a larger supercell of 128 atoms", "program": "Our DFT code, after the semilocal runs in VASP 6.6.1, with our own scripts for the search, the relaxations and the size correction", "known_error": "As it's run here, against 9 measured levels of interstitials (all in Si or Ge), this method was 0.23 eV off on average, or 20% of the gap (54% at worst), and mostly too high, where guessing mid-gap is 26% off. Any that it didn't find in the gap (2) count as at its edge. That missed our pass mark, since it lacked over a fifth of the levels. It gave no value for 1 more. The tests of the method as it's run here weren't blind: the calculation, and our rules for which values count, were refined after results on those cases had been seen, though nothing was fitted to them."}, "values": {"host_band_gap_eV": 5.22, "stable_charges": [2, 1, 0], "transition_levels": [{"charges": "+2/+1", "above_valence_band_eV": 2.08, "below_conduction_band_eV": 3.14}, {"charges": "+1/0", "above_valence_band_eV": 2.6, "below_conduction_band_eV": 2.62}]}}}, "formation_energy_from_the_elements_in_mid_gap": {"about": "The guest comes from its element at 0 K, and any atom that it replaces returns to its own, so no compound limits their chemical potentials. The Fermi level is in the middle of HSE06's gap, and each method has its own lowest charge there. The elements have r²SCAN's structures and magnetic orders in each method, but for weak moments and moves worth under 0.05 eV, and any change that r²SCAN found in a larger supercell is added in each. Unless it's noted otherwise, the r²SCAN and rev-vdW-DF2 values are VASP's, shifted by our DFT code's difference from it on single points in r²SCAN. The HSE06 value comes from the same code and supercells as its levels, with no dispersion forces. The rev-vdW-DF2 value comes from single points in VASP on r²SCAN's structures and spins, at each charge within 0.5 eV of the lowest in r²SCAN. HSE06's and rev-vdW-DF2's formation energies haven't been checked against measurements.", "r²SCAN": {"program": "VASP, shifted towards our DFT code", "charge": 0, "energy_eV": 9.53}, "HSE06": {"program": "our DFT code", "charge": 0, "energy_eV": 9.53, "by_charge_with_fermi_level_at_valence_band_top_eV": {"+2": 5.93, "+1": 7.51, "0": 9.53}}, "rev-vdW-DF2": {"program": "VASP, shifted towards our DFT code", "charge": 0, "energy_eV": 9.3}, "agreement": {"on_the_sign": "they agree", "spread_eV": 0.23, "spread_as_percent_of_the_mean_size": 2}}, "explaining_quantities": {"about": "These are for the first supercell, and the charges that came out stable, except those whose energy is only an estimate. Each functional relaxes from the last one's structure, and stops once it's predicted to gain under 8 meV more (16 in r²SCAN, after its first step), so distances may be a few hundredths of an Å off its own minimum, or still the last one's. One k-point can split bonds that should be equal, by as much as 6% for a soft centre in a narrow gap, and so a splitting of that size doesn't show a real distortion. A guest's move off its site may be false too. Orbitals are Kohn–Sham ones at the supercell's one k-point, which misses the band edges, and count from that functional's own valence-band top with no correction for the cell's charge, so they aren't transition levels. The nearest atoms needn't all be bonded.", "host_band_edges_on_r²SCAN's_structure_with_the_mean_potentials_aligned": {"r²SCAN": {"valence_band_top_eV": 0.0, "conduction_band_bottom_eV": 3.81}, "HSE06": {"valence_band_top_eV": -0.63, "conduction_band_bottom_eV": 3.9}}, "host_static_permittivity_in_r²SCAN_principal_values": [8.3, 8.3, 9.5], "r²SCAN": {"moments_and_shares": "within VASP's atomic spheres", "by_charge": {"+2": {"no_atom_moved_in_this_functional": true, "nearest_atoms_Å": {"Al": [2.38, 2.41, 2.6, 2.87], "N": [2.45, 2.85, 2.89]}, "largest_move_of_a_host_atom_Å": 1.99, "the_cell's_moment_μB": 0, "highest_filled_orbital": {"eV": 0.8, "percent_on_the_guest": 1}, "lowest_empty_orbital": {"eV": 4.13, "percent_on_the_guest": 0}}, "+1": {"nearest_atoms_Å": {"N": [2.1, 2.51, 2.51], "Al": [2.12, 2.58, 2.58]}, "largest_move_of_a_host_atom_Å": 1.11, "the_cell's_moment_μB": 1, "moment_on_the_guest_μB": 0.12, "highest_filled_orbital": {"eV": 0.31, "percent_on_the_guest": 14}, "lowest_empty_orbital": {"eV": 1.95, "percent_on_the_guest": 14}}, "0": {"nearest_atoms_Å": {"Al": [2.1, 2.53, 2.55], "N": [2.24, 2.47, 2.52]}, "largest_move_of_a_host_atom_Å": 1.1, "the_cell's_moment_μB": 0, "highest_filled_orbital": {"eV": 1.29, "percent_on_the_guest": 10}, "lowest_empty_orbital": {"eV": 4.58, "percent_on_the_guest": 0}}}}, "HSE06": {"moments_and_shares": "Hirshfeld's and Voronoi's, in our DFT code", "by_charge": {"+2": {"nearest_atoms_Å": {"Al": [2.4, 2.41, 2.61, 2.85], "N": [2.45, 2.84, 2.88]}, "largest_move_of_a_host_atom_Å": 1.99, "the_cell's_moment_μB": 0, "highest_filled_orbital": {"eV": 0.78, "percent_on_the_guest": 1}, "lowest_empty_orbital": {"eV": 4.92, "percent_on_the_guest": 0}}, "+1": {"nearest_atoms_Å": {"N": [2.07, 2.51, 2.51], "Al": [2.13, 2.58, 2.58]}, "largest_move_of_a_host_atom_Å": 1.11, "the_cell's_moment_μB": 1, "moment_on_the_guest_μB": 0.12, "highest_filled_orbital": {"eV": 0.25, "percent_on_the_guest": 10}, "lowest_empty_orbital": {"eV": 2.85, "percent_on_the_guest": 11}}, "0": {"nearest_atoms_Å": {"Al": [2.12, 2.53, 2.56], "N": [2.21, 2.47, 2.52]}, "largest_move_of_a_host_atom_Å": 1.12, "the_cell's_moment_μB": 0, "highest_filled_orbital": {"eV": 1.25, "percent_on_the_guest": 8}, "lowest_empty_orbital": {"eV": 5.36, "percent_on_the_guest": 1}}}}, "DD-RSH-CAM": {"moments_and_shares": "Hirshfeld's and Voronoi's, in our DFT code", "by_charge": {"+2": {"nearest_atoms_Å": {"Al": [2.39, 2.41, 2.62, 2.85], "N": [2.45, 2.84, 2.88]}, "largest_move_of_a_host_atom_Å": 2.0, "the_cell's_moment_μB": 0, "highest_filled_orbital": {"eV": 0.75, "percent_on_the_guest": 1}, "lowest_empty_orbital": {"eV": 5.73, "percent_on_the_guest": 0}}, "+1": {"nearest_atoms_Å": {"N": [2.06, 2.5, 2.5], "Al": [2.13, 2.58, 2.58]}, "largest_move_of_a_host_atom_Å": 1.11, "the_cell's_moment_μB": 1, "moment_on_the_guest_μB": 0.12, "highest_filled_orbital": {"eV": 0.11, "percent_on_the_guest": 10}, "lowest_empty_orbital": {"eV": 4.11, "percent_on_the_guest": 11}}, "0": {"nearest_atoms_Å": {"Al": [2.11, 2.53, 2.56], "N": [2.23, 2.47, 2.52]}, "largest_move_of_a_host_atom_Å": 1.11, "the_cell's_moment_μB": 0, "highest_filled_orbital": {"eV": 1.21, "percent_on_the_guest": 8}, "lowest_empty_orbital": {"eV": 6.14, "percent_on_the_guest": 1}}}}}, "structure": {"host": {"relaxed_in": "r²SCAN", "relaxed_by": "our DFT code", "cell": {"a": 10.17, "b": 6.315, "c": 7.464, "beta": 132.77}, "sites": [["In", "2a", 0, 0, 0], ["Al", "2a", 0.0872, 0, 0.6678], ["Al", "2a", 0.5008, 0, 0.0076], ["Al", "2a", 0.5767, 0, 0.6676], ["Al", "4b", 0.2497, 0.2528, 0.5039], ["Al", "4b", 0.3373, 0.2498, 0.1753], ["N", "2a", 0.2086, 0, 0.0022], ["N", "2a", 0.277, 0, 0.6695], ["N", "2a", 0.6919, 0, 0.0059], ["N", "2a", 0.7506, 0, 0.6437], ["N", "4b", 0.0273, 0.2674, 0.1858], ["N", "4b", 0.439, 0.2528, 0.5054]], "starting_structure": "an ordered model of a disordered alloy, made by putting other elements into a structure from the Materials Project or the Crystallography Open Database and relaxing it with the learned potential PET-OMat"}, "defect_in_r²SCAN": {"supercell_vectors_Å": [[-5.07, 6.315, 5.478], [5.07, 6.315, -5.478], [-5.1, 6.315, -5.481]], "the_16_nearest_atoms_from_the_guest_by_charge_Å": {"+2": [["Al", 0.69, -2.13, 0.81], ["Al", 0.75, 2.12, 0.88], ["N", -1.72, -0.35, -1.71], ["Al", 0.11, -0.09, -2.6], ["N", -0.2, 1.58, 2.37], ["Al", -2.85, -0.1, -0.31], ["N", -0.2, -1.66, 2.35], ["N", 2.47, 1.64, 0.57], ["N", 2.44, -1.73, 0.56], ["In", 3.0, -0.04, -0.54], ["N", 0.01, 3.13, -0.44], ["N", 2.09, -0.05, -2.42], ["N", -0.02, -3.2, -0.48], ["Al", 0.48, -0.04, 3.2], ["N", -2.85, 1.46, 0.61], ["N", -2.9, -1.61, 0.68]], "+1": [["N", 2.0, 0.0, -0.64], ["Al", -2.05, 0.0, -0.54], ["N", -1.89, -1.58, 0.49], ["N", -1.88, 1.58, 0.49], ["Al", 1.92, -1.67, 0.41], ["Al", 1.92, 1.68, 0.41], ["N", 1.01, -1.56, 2.11], ["N", 1.01, 1.56, 2.11], ["Al", -0.99, -1.58, 2.15], ["Al", -0.99, 1.59, 2.15], ["N", -1.66, 0.0, -2.41], ["Al", 1.74, 0.0, -2.54], ["In", -0.92, -3.08, -0.57], ["In", -0.92, 3.08, -0.57], ["N", -1.61, 0.0, 2.92], ["N", 1.22, -3.1, -0.56]], "0": [["Al", -1.97, 0.63, 0.36], ["N", 2.07, 0.74, 0.39], ["N", -1.73, 0.71, -1.62], ["N", -1.84, -0.93, 1.45], ["Al", 1.89, 0.7, -1.53], ["Al", 1.97, -0.91, 1.33], ["In", -0.88, -2.49, 0.41], ["Al", -0.93, -0.89, -2.41], ["N", 1.07, -0.88, -2.39], ["N", 1.3, -2.44, 0.37], ["N", -1.68, 2.14, 1.37], ["Al", 1.94, 2.3, 1.33], ["N", -1.56, -2.44, -1.57], ["Al", -0.91, -0.9, 3.06], ["N", 1.06, -0.87, 3.03], ["Al", 1.74, -2.46, -1.47]]}}}, "notes": {"on all the methods": ["Where this defect is positive, the Ar atom itself probably stays neutral, and the carriers lie mostly on the host's atoms, so those levels aren't Ar's own. It wasn't tested whether the same distortion would hold them without the Ar, and no barrier to it was calculated.", "Charges from +2 to −2 were calculated, in a supercell of 64 atoms whose images lie 9.8 Å apart. There, at one mean-value k-point, away from Γ, VASP relaxed 188 defect structures with PBEsol, and then, with r²SCAN, the best at each charge that the defect held. A relaxation stops, often at its first step in the second functional, once it is predicted to gain under 4 meV more in the first or 8 meV in the second (16 after its first step), and that gain is counted. One that runs out of steps may have up to 50 meV left. The size correction (after Kumagai and Oba) uses a static permittivity of 8.3 to 9.5 by axis. Of the structures in PBEsol, 96 began from random places, at charges of +2, +1, 0, −1 and −2, and two of these came to no usable end. An earlier best structure at each such charge was also relaxed further in PBEsol, towards a tolerance of 0.2 meV. Where PBEsol left other forms near the best there, the lowest few were relaxed in r²SCAN too. Last, four in PBEsol began from the best structure of a nearby charge. That stage, with its finds carried to nearby charges, lowered the first supercell's own state by 0.12 eV at 0, 0.63 eV at −1 and 0.23 eV at −2. Since the first supercell's size can decide between close structures, seven more of them, at charges of +2, +1, 0 and −1, were relaxed in r²SCAN in a larger one too. So was one that came of relaxing a winner's structure at a nearby charge in the first supercell, at a charge of −2. For the charge 0 such a structure lies 0.11 eV (3% of HSE06's gap) below the earlier choice there, and 0.11 eV above it in the first supercell. It takes that one's place in both cells. For the charge −2 such a structure lies 0.18 eV (4% of HSE06's gap) below the earlier choice there, and 0.22 eV above it in the first supercell. It began from a structure that had won at 0, and takes the earlier one's place in both cells. Unless it was supplied later, a structure that was replaced didn't go on to the hybrids, in which it could be the lower. After all that, one more structure was supplied, since other runs of ours suggested a lower state or a further stable charge. At +2 there was one that we had reached by relaxations, at this charge or others, from a structure that our searches by DFT had found for another guest in this crystal. That one was relaxed in r²SCAN in the first supercell and, if it was sound there, in the larger one, which decides. That lowered r²SCAN's own state by 0.62 eV at +2. Each form that we had reached so was also tried in PBEsol at any nearby charge where it seemed promising, and only the best were supplied.", "But for what was supplied, only its likeliest places and some random ones were calculated, so a lower one may have been missed.", "A guest that takes a host atom's site, and leaves that atom between the others, can count as this defect too, but the search often misses such forms. The values aren't compared with those of the two as separate defects, which may cost less.", "At a charge of +2 it has in effect taken one N's site in the first supercell, so the atom without a site is the host's.", "At a charge of −1 and −2 the larger supercell changed the energy by far more than is usual, so the two cells may have relaxed to different structures, and the energies and levels there are less sure.", "Only the nearest neighbours are listed, so longer bonds may be left out.", "Every value leaves out spin–orbit coupling, which in r²SCAN hardly changes the host's gap.", "The host was relaxed with its symmetry kept. On a coarser k-mesh that both codes took, VASP's gap with the supercell's PAW files differs from our DFT code's in HSE06 by −0.011 eV (−0.2%), and in DD-RSH-CAM by −0.041 eV (−0.8%). The conduction-band bottom is set by our DFT code's gap, so depths below it from VASP's cells would change by as much against VASP's own.", "DD-RSH-CAM's share of exact exchange comes from the electronic permittivity in r²SCAN, and wasn't made self-consistent. Fitted to the screening in the random-phase approximation on r²SCAN's bands, its inverse range is 1.43 Å⁻¹.", "The search can still miss a lower structure. In 91 settled defects of a random sample, twelve further random starting structures at each charge that they held lowered the least energy at some Fermi level by over 0.1 eV in 11, in r²SCAN's first supercell. The median of those falls was 0.4 eV (17% of the gap), and the largest 1.9 eV. Counting unstable charges too, 27 of 424 states fell by over 0.1 eV. This record's search had one more round than was tested there, and how often that still misses a structure wasn't measured.", "At a charge of 0 and −2, the search's last stage replaced its earlier state, for a gain of under 0.5 eV. That earlier state could still be the lower in a larger supercell or a hybrid.", "To scale any error here, 0.1 eV is 2.2% of this crystal's gap in HSE06. The tests and other runs of ours that the methods' notes cite mostly used earlier builds of the programs."], "on r²SCAN": ["Aligned by the mean electrostatic potential, HSE06's valence-band top lies 0.63 eV below r²SCAN's, and its conduction-band bottom 0.09 eV above r²SCAN's, whose gap is 3.81 eV with the supercell's settings. Unless it is said below, a deep level stays put while those edges move, so its depth changes by that edge's shift.", "With r²SCAN, VASP also relaxed the states that are stable or nearly so in a larger supercell, of 128 atoms whose images lie 12.0 Å apart, and corrected them likewise. That changed their energies by +0.07 eV at +2, +0.20 eV at +1, +0.44 eV at 0, +1.16 eV at −1 and +1.06 eV at −2. The results include those changes, while the structures are the first cell's. Any other charge takes the change of the nearest one that was repeated, or of that one's earlier structure where the larger cell chose another. Counting from the valence-band top, and with the structures that the larger cell chose, the first cell alone gave (+2/+1) at 1.22 eV; (+1/0) at 1.99 eV. A still larger cell might move (+2/+1), (+1/0) and the formation energy by up to as much again, either way.", "At a charge of 0, it has 3 Al at 2.10 to 2.55 Å, 3 N at 2.24 to 2.52 Å and 1 In at 2.68 Å, and one Al atom has moved 1.1 Å away from it. At a charge of +2, it has 4 Al at 2.38 to 2.87 Å, 3 N at 2.45 to 2.89 Å and 1 In at 3.05 Å, and one N atom has moved 2.0 Å away from it, and two N have formed a bond of 1.57 Å.", "At a charge of +1 the defect can capture an electron from the conduction-band bottom, which frees 2.30 eV. The atoms then move, by 7.4 amu^½ Å in mass-weighted distance, and give 0.91 eV to phonons, so the emission peaks at 1.39 eV. That relaxation includes its change of +0.13 eV from the first supercell to the larger one in r²SCAN, since that cell changed the two charges' energies unequally. Of the first supercell's 0.78 eV, 0.22 eV is the correction for the cell's size, mostly for the ions' polarisation beyond it. The motion and its forces are only those within the cell. By the forces that set off that motion, the phonons' mean energy is 79 meV. That makes the band 0.63 eV wide at half its height in the cold, and 0.66 eV at 300 K. The two states' parabolas cross 0.53 eV up, which is the classical barrier to capture without light. Any error in HSE06's gap passes into these energies. Stiff modes rule the phonons' mean energy, and far softer ones the atoms' motion, so that Huang–Rhys factor can't be trusted. In our tests of an earlier version of this method in GaN, emission peaks were 0.15 to 0.9 eV too low, or 4 to 26% of its gap.", "With the Fermi level at the valence-band top, the formation energy is 19.92 eV at a charge of −2. By these runs that charge is never stable, and in a larger cell the defect may not keep it.", "HSE06 often makes so wide a gap too narrow, by a few tenths of an eV or, in the widest, by over 2 eV, so levels may lie further from one edge or both than is given, and one just inside the true gap may be missed. The edges' error also passes into the formation energies of charged states, and of those with a shallow or localised carrier.", "The chemical potentials rest on energies at 0 K in r²SCAN, by our DFT code, of the elements, the host and any competing phases, each relaxed within its symmetry and searched for lower magnetic states in small cells. Those phases were picked from lists of known and predicted crystals by earlier calculations and learned potentials' estimates, so one may have been missed. Unmeasured cells that seem to be only the host with a little of the guest weren't counted."], "on HSE06": ["Our DFT code then relaxed the perfect cell and six of the defect's structures in HSE06, on the same lattice. The perfect cell's atoms moved by up to 0.01 Å, which gained 0.01 eV, and the defect's structures were given the same moves beforehand. The valence-band top and the gap of 4.54 eV are HSE06's by our DFT code for the crystal's own cell, whose atoms were relaxed likewise, but on a k-mesh and with its symmetry kept. That widened the gap by 0.01 eV.", "At each structure's end our DFT code searched for a lower electronic state, with the net spin free. The atoms were held in that search, so it can miss a state that is lower only once they have moved. For the states that count it found none more than 0.03 eV lower.", "Last, this hybrid relaxed the defect straight from each supplied structure. At +2 that gave the state that counts, whose gain on relaxing is from there.", "With r²SCAN, VASP also relaxed the states that are stable or nearly so in a larger supercell, of 128 atoms whose images lie 12.0 Å apart, and corrected them likewise. That changed their energies by +0.07 eV at +2, +0.20 eV at +1, +0.44 eV at 0, +1.16 eV at −1 and +1.06 eV at −2. HSE06 wasn't run in that cell, and its energies at those charges are given the same changes. A still larger cell might move a level by up to as much again, either way. Any other charge takes the change of the nearest one that was repeated, or of that one's earlier structure where the larger cell chose another.", "No negative state was found to be stable in the gap.", "Counting from the valence-band top, the study from r²SCAN's energies, in HSE06's gap of 4.53 eV on r²SCAN's structure, has (+2/+1) at 1.36 eV; (+1/0) at 2.23 eV.", "At a charge of 0, it has 3 Al at 2.12 to 2.56 Å, 3 N at 2.21 to 2.52 Å and 1 In at 2.69 Å, and one Al atom has moved 1.1 Å away from it. At a charge of +2, it has 4 Al at 2.40 to 2.85 Å, 3 N at 2.45 to 2.88 Å and 1 In at 3.07 Å, and one N atom has moved 2.0 Å away from it, and two N have formed a bond of 1.56 Å.", "The defect's own relaxation in HSE06 gained 0.01 eV at +2, 0.01 eV at +1, 0.01 eV at 0, 0.01 eV at −1 and 0.01 eV at −2.", "That relaxation includes its change of +0.13 eV from the first supercell to the larger one in r²SCAN, since that cell changed the two charges' energies unequally. Of the first supercell's 0.87 eV, 0.22 eV is the correction for the cell's size, mostly for the ions' polarisation beyond it. The motion and its forces are only those within the cell. By the forces that set off that motion, the phonons' mean energy is 81 meV. That makes the band 0.67 eV wide at half its height in the cold, and 0.70 eV at 300 K. The two states' parabolas cross 0.57 eV up, which is the classical barrier to capture without light. Any error in HSE06's gap passes into these energies. Stiff modes rule the phonons' mean energy, and far softer ones the atoms' motion, so that Huang–Rhys factor can't be trusted. This hybrid's light, as it's calculated here, wasn't checked against measurement.", "HSE06 often makes so wide a gap too narrow, by a few tenths of an eV or, in the widest, by over 2 eV, so levels may lie further from one edge or both than is given, and one just inside the true gap may be missed.", "The search can miss holes that are trapped on separate anions, and the hybrid was given a further start for them only where its notes say so, on one choice of atoms. So a state with several holes may lie lower than any here, by some tenths of an eV or more, which would move or add levels on the valence band's side."], "on DD-RSH-CAM": ["Our DFT code then relaxed the perfect cell and six of the defect's structures in DD-RSH-CAM, on the same lattice. The perfect cell's atoms moved by up to 0.01 Å, which gained 0.01 eV, and the defect's structures were given the same moves beforehand. The valence-band top and the gap of 5.22 eV are DD-RSH-CAM's by our DFT code for the crystal's own cell, whose atoms were relaxed likewise, but on a k-mesh and with its symmetry kept. That widened the gap by 0.01 eV. DD-RSH-CAM's share of exact exchange falls from 100% at short range to 22% at long range, which is the inverse of the crystal's electronic permittivity, and is half way between at 0.3 Å.", "At each structure's end our DFT code searched for a lower electronic state, with the net spin free. The atoms were held in that search, so it can miss a state that is lower only once they have moved. For the states that count it found none more than 0.03 eV lower.", "Last, this hybrid relaxed the defect straight from each supplied structure. At +2 that gave the state that counts, whose gain on relaxing is from there.", "With r²SCAN, VASP also relaxed the states that are stable or nearly so in a larger supercell, of 128 atoms whose images lie 12.0 Å apart, and corrected them likewise. That changed their energies by +0.07 eV at +2, +0.20 eV at +1, +0.44 eV at 0, +1.16 eV at −1 and +1.06 eV at −2. DD-RSH-CAM wasn't run in that cell, and its energies at those charges are given the same changes. A still larger cell might move a level by up to as much again, either way. Any other charge takes the change of the nearest one that was repeated, or of that one's earlier structure where the larger cell chose another.", "No negative state was found to be stable in the gap.", "Counting from the valence-band top, the study from r²SCAN's energies, in HSE06's gap of 4.5 eV, has (+2/+1) at 1.36 eV; (+1/0) at 2.23 eV. That puts (+2/+1) 3.17 eV and (+1/0) 2.30 eV below HSE06's conduction-band bottom.", "At a charge of 0, it has 3 Al at 2.11 to 2.56 Å, 3 N at 2.23 to 2.52 Å and 1 In at 2.68 Å, and one Al atom has moved 1.1 Å away from it. At a charge of +1, with one unpaired electron and 59% of the atoms' spin on one N, it has 3 N at 2.06 to 2.50 Å and 1 Al at 2.13 Å, and one Al atom has moved 1.1 Å away from it. At a charge of +2, it has 4 Al at 2.39 to 2.85 Å, 3 N at 2.45 to 2.88 Å and 1 In at 3.06 Å, and one N atom has moved 2.0 Å away from it, and two N have formed a bond of 1.56 Å.", "The defect's own relaxation in DD-RSH-CAM gained 0.02 eV at +2, 0.02 eV at +1, 0.01 eV at 0, 0.02 eV at −1 and 0.03 eV at −2.", "That relaxation includes its change of +0.13 eV from the first supercell to the larger one in r²SCAN, since that cell changed the two charges' energies unequally. Of the first supercell's 1.01 eV, 0.23 eV is the correction for the cell's size, mostly for the ions' polarisation beyond it. The motion and its forces are only those within the cell. By the forces that set off that motion, the phonons' mean energy is 80 meV. That makes the band 0.71 eV wide at half its height in the cold, and 0.74 eV at 300 K. The two states' parabolas cross 0.47 eV up, which is the classical barrier to capture without light. Any error in DD-RSH-CAM's gap passes into these energies. Stiff modes rule the phonons' mean energy, and far softer ones the atoms' motion, so that Huang–Rhys factor can't be trusted. This hybrid's light, as it's calculated here, wasn't checked against measurement.", "The search can miss holes that are trapped on separate anions, and the hybrid was given a further start for them only where its notes say so, on one choice of atoms. So a state with several holes may lie lower than any here, by some tenths of an eV or more, which would move or add levels on the valence band's side."]}, "run_times": ["HSE06 single point, with a search for lower states, in our DFT code, 2 runs (64 to 65 atoms): 74 to 89 s each on 8 vCPUs (AMD EPYC, Intel Xeon).", "HSE06 relaxation, with a search for lower states, in our DFT code, 7 runs (64 to 65 atoms): 68 to 743 s each on 8 vCPUs (AMD EPYC, Intel Xeon).", "HSE06 band edges of the host in our DFT code (16 atoms): 20 s on 16 vCPUs (AMD EPYC).", "HSE06 relaxation of the host's own cell in our DFT code (16 atoms): 82 s on 8 vCPUs (Intel Xeon).", "HSE06 band edges of the host in our DFT code (16 atoms): 69 s on 8 vCPUs (Intel Xeon).", "DD-RSH-CAM single point, with a search for lower states, in our DFT code, 2 runs (64 to 65 atoms): 79 to 201 s each on 8 vCPUs (AMD EPYC).", "DD-RSH-CAM relaxation, with a search for lower states, in our DFT code, 7 runs (64 to 65 atoms): 85 to 1,418 s each on 8 vCPUs (AMD EPYC, Intel Xeon).", "DD-RSH-CAM band edges of the host in our DFT code (16 atoms): 29 s on 16 vCPUs (AMD EPYC).", "DD-RSH-CAM relaxation of the host's own cell in our DFT code (16 atoms): 123 s on 8 vCPUs (Intel Xeon).", "DD-RSH-CAM band edges of the host in our DFT code (16 atoms): 55 s on 8 vCPUs (Intel Xeon).", "HSE06 relaxation, with a search for lower states, in our DFT code (65 atoms): 13 s on one H100.", "DD-RSH-CAM relaxation, with a search for lower states, in our DFT code (65 atoms): 18 s on one H100.", "HSE06 single point of a reference in our DFT code (1 atoms): 11 s on 8 vCPUs (AMD EPYC).", "r²SCAN single point, with a search for lower states, in our DFT code, 4 runs (64 to 65 atoms): 17 to 38 s each on 8 vCPUs (AMD EPYC, Intel Xeon).", "r²SCAN single point of a reference in our DFT code (1 atoms): 6 s on 8 vCPUs (AMD EPYC).", "G₀W₀ of the host in our DFT code (16 atoms): 14 s on 16 vCPUs (AMD EPYC).", "G₀W₀ of a doped supercell in our DFT code, 2 runs (65 atoms): 27 to 35 s each on 16 vCPUs (AMD EPYC, Intel Xeon)."]}